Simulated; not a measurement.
{"formula": "GaTc3O12", "space_group": "R3c", "property": "relaxed structure and formation energy", "method": {"name": "r²SCAN", "program": "dft", "known_error": "On oxides and halides in our tests, it missed measured formation enthalpies by 0.07 eV per atom and volumes by 1% on average. Its competing phases and elements may have used any of our builds. Put on one zero, their energies agreed within 0.13 meV per atom in nine of ten, but about one magnetic run in fifty ended in another state."}, "notes": ["A learned potential took the relaxation's first steps, and DFT finished it. No distortion of lower symmetry was looked for, except any that an order of spins or orbitals brings, so the crystal may be unstable against one.", "The hull is built from a list of measured and predicted phases of these elements, in the same method. Most of those were relaxed by a learned potential and then loosely by DFT, which in a few left the potential's cell as it was.", "In our tests the cohesive energies of 22 transition metals missed by 0.4 eV per atom on average, and a compound carries its elements' errors in proportion.", "The density takes Tc's mass number as 98.", "A label such as O1 counts that element's sites, in the structure's order.", "Our list of phases has no other structure of this formula, so none was compared.", "Technetium has no stable isotope, so this crystal is radioactive.", "The gap in r²SCAN is typically 20 to 30% too narrow, by our tests."], "values": {"formation_energy_eV_per_atom": -1.524, "energy_above_hull_meV_per_atom": 0, "cohesive_energy_eV_per_atom": 5.01, "band_gap_eV": 3.74, "gap_is_direct": true, "least_direct_gap_eV": 3.74, "density_g_per_cm3": 3.28, "volume_Å3_per_atom": 17.57, "magnetic_order": "none", "dimensions_of_bonding": 3, "is_polar": true, "nearest_neighbours_Å": {"Tc–O": 1.67, "Ga–O": 1.95}, "neighbours": {"Ga": "6 O (3 at 1.95 and 3 at 1.96 Å) [GaO₆ octahedron]", "Tc": "4 O at 1.67 to 1.76 Å [TcO₄ tetrahedron]", "O1": "1 Tc at 1.76 Å and 1 Ga at 1.96 Å (Tc–O–Ga 143°)", "O2": "1 Tc at 1.67 Å", "O3": "1 Tc at 1.68 Å", "O4": "1 Tc at 1.75 Å and 1 Ga at 1.95 Å (Tc–O–Ga 150°)"}, "shortest_distances_of_other_pairs_Å": {"Ga–Tc": 3.52}, "lowest_mixture_of_other_formulas": [{"formula": "Tc2O7", "space_group": "Pbca", "share_of_atoms": 0.844, "formation_energy_eV_per_atom": -1.381, "structure_is_from": "the Materials Project"}, {"formula": "Ga2O3", "space_group": "C2/m", "share_of_atoms": 0.156, "formation_energy_eV_per_atom": -2.087, "structure_is_from": "the Materials Project"}], "energy_above_that_mixture_meV_per_atom": -33}, "structure": {"cell": {"a": 8.455, "c": 27.236}, "sites": [["Ga", "6a", 0, 0, 0], ["Tc", "18b", 0.0124, 0.3052, 0.0901], ["O", "18b", 0.078, 0.218, 0.0403], ["O", "18b", 0.1741, 0.419, 0.4025], ["O", "18b", 0.194, 0.3948, 0.2918], ["O", "18b", 0.2041, 0.4528, 0.1248]], "relaxed_in": "r²SCAN", "before_relaxation": {"source": "a guess, made by putting other elements into another crystal's structure, and relaxing or resizing it with learned potentials", "space_group": "R3c", "cell": {"a": 8.492, "c": 27.18}, "sites": [["Ga", "6a", 0, 0, 0], ["Tc", "18b", 0.0163, 0.3105, 0.0886], ["O", "18b", 0.081, 0.2179, 0.04], ["O", "18b", 0.1718, 0.4058, 0.3991], ["O", "18b", 0.1904, 0.3828, 0.2895], ["O", "18b", 0.2043, 0.453, 0.1249]]}}, "notes_on_the_results": {"notes": ["Through its 6 O, Ga shares corners with 6 Tc. Through its 4 O, Tc shares corners with 2 Ga.", "The formation energy is relative to α-Ga, hcp Tc and O₂ molecules.", "The relaxed crystal is itself among the listed phases, one built by analogy with a form of InTc₃O₁₂.", "No moments survive from a start with parallel spins.", "The band gap is direct, at the zone-boundary point k = (0, 0.5, 1). Here k is in the reciprocal axes of the conventional cell."]}, "run_times": {"relaxation_and_ground_state": ["The learned potential PET-MAD, first guess at the structure, which DFT may not use (32 atoms): 11 s on 4 vCPUs (Intel Xeon).", "r²SCAN single point (32 atoms, 25 k-points, spin-polarised): 41 s on 4 vCPUs (Intel Xeon).", "r²SCAN single point (32 atoms, 108 k-points): 19 s on 16 vCPUs (Intel Xeon).", "r²SCAN relaxation (32 atoms, 25 k-points, 6 steps): 21 s on 16 vCPUs (Intel Xeon).", "r²SCAN single point with band energies, 3 runs (32 atoms, 25 k-points): from 20 s (bands at 28 k-points) to 2.2 min (bands at 26 k-points) on 16 vCPUs (Intel Xeon), summing to 2.9 min.", "Together these used 61 vCPU-minutes."]}}